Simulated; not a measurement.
{"formula": "Ca3Cu2O4Br2", "space_group": "I4/mmm", "property": "a calculation that gave no result", "of": {"calculation": "magnetocrystalline anisotropy", "settings": {"functional": "r2SCAN", "self-consistent": false}}, "method": {"name": "magnetocrystalline anisotropy, for the crystal as relaxed in r²SCAN+U+rVV10 (U = 3 eV on Cu)", "program": "dft"}, "notes": ["The remaining notes are on the crystal's structure and ground state.", "In our tests on ten oxides and oxychlorides of divalent Cu, the gap in r²SCAN with a U missed measured ones by 0.4 eV on average, and was from 1.0 too narrow to 0.4 too wide.", "r²SCAN+U+rVV10 can choose the wrong magnetic order, or give one to a crystal that really has none."], "structure": {"cell": {"a": 3.849, "c": 23.355}, "sites": [["Ca", "2a", 0, 0, 0], ["Ca", "4e", 0, 0, 0.1326], ["Cu", "4e", 0, 0, 0.4338], ["O", "8g", 0, 0.5, 0.0676], ["Br", "4e", 0, 0, 0.3077]], "relaxed_in": "r²SCAN+U+rVV10 (U = 3 eV on Cu)", "starting_structure": "a calculated one from the Materials Project"}, "ground_state": {"method": "r²SCAN+U+rVV10", "program": "dft", "energy_above_hull_meV_per_atom": 0, "magnetic_order": "antiferromagnetic"}, "notes_on_the_results": {"notes": ["The anisotropy is not settled, since the spins' response to spin–orbit coupling could not be solved in second variation. Self-consistent runs, which don't need that response, weren't made."]}, "run_times": {"this_calculation": ["r²SCAN single point with force-theorem magnetic anisotropy, stopped by an error (22 atoms, 36 k-points, spin-polarised): 25 s on 16 vCPUs (AMD EPYC).", "r²SCAN single point (22 atoms, 36 k-points, spin-polarised): 32 s on 4 vCPUs (AMD EPYC).", "r²SCAN single point (22 atoms, 60 k-points, spin-polarised): 17 s on 16 vCPUs (AMD EPYC).", "pymatgen, Ewald sums of magnetic dipoles: 1 s on 4 vCPUs (Intel Xeon).", "Together these used 13 vCPU-minutes."]}}